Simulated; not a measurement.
{"formula": "TaCoIr", "space_group": "P6_3/mmc", "property": "optical response and colour of a metal", "method": {"name": "r²SCAN", "program": "dft", "known_error": "In our tests on 21 metals, its reflectance near 633 nm missed the measured one by 4 percentage points in the median, but by 19 to 28 in copper, TiN and AuAl₂, and in an earlier test by 38 in VN."}, "notes": ["The spectrum is that of independent particles, without local fields or spin–orbit coupling. The free electrons' damping isn't calculated, but taken as 0.1 eV. The transitions between bands are smeared by 0.1 eV, and their lifetimes, which would smooth peaks and dips, are left out.", "A reflectance is a flat surface's at normal incidence, and the colour is that of its mirror reflection in daylight. They and ε are means over polarisations. The film is free-standing and has that mean ε, and the sunlight is AM1.5G. The sphere is far smaller than the wavelength, and a value for a range is a mean over photon energy. The dip is the lowest clear local minimum from 390 to 750 nm, and its place is only rough.", "These are the figures of the magnetic order that is given, and can change much with that order. The plasma energy and colour can be far off if the moments are false.", "The lowest plasmon is taken as the first energy at which ε₁ rises through zero with an ε₂ under 2, or under 5 if that zero is sharp. The strongest peak of energy loss can lie far higher. Over 8 eV ε₁ often grazes zero, so the plasmon can be many eV wide, and another zero could have counted. Its energy hasn't been tested against measurement.", "The remaining notes are on the crystal's structure and ground state.", "r²SCAN puts the magnetic metals Cr, Fe and Co too low in energy beside many of their compounds, so one that has been made can seem unstable, most of all where that element is among its competing phases.", "r²SCAN can give a metal moments that are too large, or that the real one lacks, and can choose the wrong order."], "values": {"unscreened_plasma_energy_of_free_electrons_eV": 3.25, "least_unscreened_plasma_energy_over_polarisations_eV": 2.8, "polarisation_of_plasmon_and_onset": "along c", "lowest_plasmon_eV": 10.94, "interband_onset_eV": null, "reflectance_percent": {"450 nm": 53, "550 nm": 52, "633 nm": 57, "650 nm": 57}, "permittivity_at_633_nm": {"ε1": 17, "ε2": 32}, "dip_in_reflectance": {"wavelength_nm": 540, "reflectance_percent": 52}, "interband_ε2": {"0.5 eV": 31, "0.75 eV": 24, "1 eV": 25, "1.25 eV": 31, "1.5 eV": 24, "2 eV": 32, "3 eV": 25, "5 eV": 13}, "colour_CIELAB": {"L*": 78, "a*": 2, "b*": 1, "C*": 3}, "sunlight_absorbed_by_an_opaque_piece_percent": 45, "daylight_through_a_10_nm_film_percent": 15, "width_of_hyperbolic_range_eV": 0.0, "absorption_of_a_small_sphere_in_water_um2_per_um3": {"400 to 700 nm": 7.6, "700 to 1350 nm": 3.1}, "mean_interband_ε2_from_800_to_2500_nm": 27}, "structure": {"cell": {"a": 4.244, "c": 5.344}, "sites": [["Ta", "2c", "1/3", "2/3", 0.25], ["Co", "2d", "1/3", "2/3", 0.75], ["Ir", "2a", 0, 0, 0]], "relaxed_in": "r²SCAN", "starting_structure": "a calculated one from the Open Quantum Materials Database"}, "ground_state": {"method": "r²SCAN", "program": "dft", "energy_above_hull_meV_per_atom": 1, "magnetic_order": "antiferromagnetic"}, "notes_on_the_results": {"notes": ["The free electrons' plasma energy is 3.25 eV (2.8 across c and 4.0 along c). The plasmon is given for light polarised along c, where the crystal conducts best. That polarisation's ε₁ first rises through zero at 0.76 eV, but with an ε₂ of 23 that is too damped to count as a plasmon. The lowest zero that is sharp, or has little loss, is the plasmon at 10.94 eV.", "Up to 8 eV, the mean ε₂ of the transitions between bands has local peaks of 33 at 1.2 eV, 32 at 2.0 eV and 28 at 3.4 eV. For light polarised along c, the ε₂ of the transitions between bands is already over 1 at 0.3 eV, the lowest energy that is looked at, so no onset is given. A clear window, in which it stays under 1 just above the plasmon, is looked for only where the plasmon lies under 5 eV.", "The absorption of a small sphere of it in water has no strong, clear peak between 0.5 and 5 eV, but rises to 39 μm² per μm³ by 5 eV. The sphere's plasmon needs ε₁ near −3.5 and a small ε₂.", "From 0.41 eV to 0.76 eV, ε₁ is negative for one polarisation and positive for another, and that is the widest of several such stretches. But to count as hyperbolic it has to be larger in size than ε₂ in both, and no such range is 0.05 eV wide. Within that stretch it comes nearest at 0.59 eV, where ε is 19 + 30i across c and −22 + 36i along c."]}, "run_times": {"this_property": ["r²SCAN single point with independent-particle optics (6 atoms, 1,296 k-points, 57 empty bands, k·p interpolation between the k-points, spin-polarised): 38 min on 4 vCPUs (AMD EPYC)."]}}